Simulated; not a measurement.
{"formula": "Rb2SnSe2S", "space_group": "P-1", "property": "orbital make-up of the electronic states", "method": {"name": "r²SCAN+rVV10, with Löwdin's projections of the states", "program": "our DFT code", "known_error": "In our tests on 61 crystals, our DFT code and VASP agreed within 0.05 eV on a centre and 1 point on a share nine times in ten, but another choice of orbitals often changes a share by 10 to 60% of itself, and typically moves a centre by 0.1 eV, or by 0.3 for an early metal's d and 0.7 for a metal's p."}, "notes": ["Our DFT code projects the states on free atoms' orbitals, made orthogonal by Löwdin's method, and our own script averages over energy, so counts and shares are approximate.", "A shell's centre is the mean energy of the middle 80% of its filled states, over all its element's atoms, and its marks are the means around their 10% and 90% points. Its count includes its share of the bonds, so a formally empty shell has one too.", "Energies are from the valence-band top, and states are counted down to −17 eV. A shell may have gaps between its marks, so its centre is a mean and needn't be a level. Weight in a distant band can pull a mark far out, and the centre too.", "The shares of the highest filled and the lowest empty state are means over any states that are degenerate with them. Those within 0.3 eV can differ, since a flatter band nearby can outweigh that state.", "The rest of the states lies in shells that aren't named, such as most elements' outer s, or in no orbital, as between the atoms. At the lowest empty state it is so large that the named shells are a poor description. Most metals' empty p shells aren't projected on, so their neighbours' counts and shares take in part of that weight.", "These states are calculated without spin–orbit coupling, which would split Rb 4p, Se 4p and Sn 5p.", "The remaining notes are on the crystal's structure and ground state.", "The gap in r²SCAN+rVV10 is typically 20 to 30% too narrow, by our tests."], "values": {"filled_shells": {"Rb 4p": {"electrons_per_atom": 6.0, "centre_eV": -10.04, "lower_mark_eV": -10.2, "upper_mark_eV": -9.9}, "Sn 5s": {"electrons_per_atom": 1.2, "centre_eV": -7.65, "lower_mark_eV": -13.1, "upper_mark_eV": -5.5}, "Sn 5p": {"electrons_per_atom": 2.1, "centre_eV": null, "lower_mark_eV": null, "upper_mark_eV": -1.8}, "Se 4p": {"electrons_per_atom": 4.9, "centre_eV": -0.86, "lower_mark_eV": -3.2, "upper_mark_eV": -0.2}, "S 3p": {"electrons_per_atom": 4.8, "centre_eV": -2.04, "lower_mark_eV": -4.8, "upper_mark_eV": -0.6}}, "shares_within_0.3_eV_of_the_valence_band_top_percent": {"Se 4p": 89, "S 3p": 7, "Sn 5p": 1, "the rest": 3}, "shares_within_0.3_eV_of_the_conduction_band_bottom_percent": {"Se 4p": 30, "Sn 5s": 22, "S 3p": 11, "Sn 5p": 1, "the rest": 36}, "shares_of_the_highest_filled_state_percent": {"Se 4p": 88, "S 3p": 9, "Sn 5p": 1, "the rest": 2}, "shares_of_the_lowest_empty_state_percent": {"Se 4p": 26, "Sn 5s": 18, "S 3p": 7, "the rest": 49}}, "structure": {"cell": {"a": 7.065, "b": 7.827, "c": 8.713, "alpha": 75.09, "beta": 71.4, "gamma": 66.92}, "sites": [["Rb", "2i", 0.0868, 0.1949, 0.1399], ["Rb", "2i", 0.3504, 0.5482, 0.3147], ["Sn", "2i", 0.3638, 0.0584, 0.6894], ["Se", "2i", 0.1541, 0.3882, 0.7249], ["Se", "2i", 0.3814, 0.8086, 0.9295], ["S", "2i", 0.278, 0.9523, 0.4815]], "relaxed_in": "r²SCAN+rVV10", "starting_structure": "a calculated one from the Open Quantum Materials Database"}, "ground_state": {"method": "r²SCAN+rVV10", "program": "our DFT code", "energy_above_hull_meV_per_atom": 0, "magnetic_order": "none"}, "notes_on_the_results": {"notes": ["Part of Sn 5p lies far down, among the s bands, which pull its lower mark down to −11.9 eV, and can pull its centre too, which comes out at −4.87 eV, so neither is given as a value.", "The highest energy at which Rb 4p holds most of the states is −9.82 eV, and the next band begins 3.35 eV above that."]}, "run_times": {"this_property": ["Our DFT code, r²SCAN+rVV10 single point with density of states (12 atoms, 48 k-points, 504-point k-mesh for the density of states): 44 s on 16 vCPUs (AMD EPYC)."]}}